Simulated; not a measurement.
{"formula": "Ga3AlP4", "space_group": "P-43m", "property": "a dopant's or impurity's charge states, levels and formation energy", "of": {"defect": "interstitial Na"}, "series": ["Guests between the atoms in Ga3AlP4 (P-43m)", "Na between the atoms in different crystals"], "results": {"r²SCAN": {"method": {"name": "r²SCAN supercell at one k-point, searched from several starting structures in PBEsol, corrected for its size, and set against HSE06's band edges, with the energies of the states that are stable or nearly so from a larger supercell of 96 atoms", "program": "VASP 6.6.1 for the supercells and the alignment of the band edges, and our DFT code for the host's permittivities, gap in HSE06 and competing phases, with our own scripts for the search, the relaxations and the size correction", "known_error": "As it's run here, against 10 measured levels of interstitials (all in Si or Ge), this method was 0.08 eV off on average, or 7% of the gap (18% at worst), where guessing mid-gap is 27% off. Any that it didn't find in the gap (2) count as at its edge. That passed our mark. The tests of the method as it's run here weren't blind: the calculation, and our rules for which values count, were refined after results on those cases had been seen, though nothing was fitted to them. Formation energies were checked only for 8 interstitial 3d metals in Si, and were 0.43 eV (16%) from measured ones on average, and mostly too low.", "formation_energies": "They are VASP's, all raised by 0.04 eV, which is our DFT code's difference from it on single points at a charge of +1, each with its own elements. That is because VASP's PAW files here are lighter."}, "values": {"host_band_gap_in_HSE06_eV": 2.29, "stable_charges": [1, 0], "transition_levels": [{"charges": "+1/0", "rests_on": "a hydrogen-like model with r²SCAN's band mass", "above_valence_band_eV": 2.25, "below_conduction_band_eV": 0.04, "kind": "shallow donor"}], "formation_energy_with_fermi_level_at_valence_band_top_eV": {"+1": 0.55, "0": 2.8}, "formation_energy_with_fermi_level_in_mid_gap_eV": 1.7, "growth_for_these_energies": {"favours_the_defect": "most", "chemical_potentials_from_elements_at_0_K_eV": {"Na": -0.5}, "in_equilibrium_with": ["solid NaGa₄ from the Materials Project", "solid GaP from the Materials Project", "solid Na₃AlP₂ from the Materials Project", "solid AlP from the Materials Project"]}}, "bader_charges": {"method": "Bader's partition of r²SCAN's density in our DFT code, on VASP's structures and spins, in units of e. They are usually much smaller than formal charges.", "by_the_cell's_charge": {"+1": {"guest": 0.79, "nearest_neighbours": [{"element": "Ga", "count": 3, "mean_charge": 0.85, "in_the_perfect_crystal": 0.92}, {"element": "Al", "count": 1, "mean_charge": 2.17, "in_the_perfect_crystal": 2.21}, {"element": "P", "count": 6, "mean_charge": -1.27, "in_the_perfect_crystal": -1.24}]}}}, "second_code": {"method": "Our DFT code repeated the stable states in r²SCAN as single points on VASP's structures and spins, with its own PAW files and its own energies of the elements. It then searched each for a lower electronic state, with the spin free and the atoms held. The structures, the band edges, any change in a larger supercell and any hydrogen-like estimate are taken from the first calculation, so those aren't checked.", "formation_energy_from_the_elements_in_mid_gap": {"VASP_eV": 1.16, "dft_eV": 1.2, "difference_as_percent": 3.6}, "search_by_charge": {"+1": "It found no state more than 0.05 eV lower."}}}, "HSE06": {"method": {"name": "HSE06 supercell at one k-point, with the atoms relaxed from where r²SCAN left them after a search in PBEsol, and corrected for its size, with r²SCAN's changes of energy in a larger supercell of 96 atoms", "program": "Our DFT code, after the semilocal runs in VASP 6.6.1, with our own scripts for the search, the relaxations and the size correction", "known_error": "As it's run here, against 9 measured levels of interstitials (all in Si or Ge), this method was 0.13 eV off on average, or 12% of the gap (28% at worst), where guessing mid-gap is 26% off. Any that it didn't find in the gap (2) count as at its edge. That missed our pass mark, since it lacked over a fifth of the levels. It gave no value for 1 more. The tests of the method as it's run here weren't blind: the calculation, and our rules for which values count, were refined after results on those cases had been seen, though nothing was fitted to them."}, "values": {"host_band_gap_eV": 2.29, "stable_charges": [1, 0], "transition_levels": [{"charges": "+1/0", "rests_on": "a hydrogen-like model with r²SCAN's band mass", "above_valence_band_eV": 2.25, "below_conduction_band_eV": 0.04, "kind": "shallow donor"}]}, "second_code": {"method": "For a random sample, VASP repeated this study in HSE06 with its own PAW files, from the same structures of r²SCAN's, which it relaxed. It shares the host's gap, the step from the supercell's k-point to the valence-band top, the permittivity and r²SCAN's changes in a larger supercell. It tried only the spins that r²SCAN had, and made no search for a lower state.", "formation_energy_from_the_elements_in_mid_gap": {"dft_eV": 1.35, "VASP_eV": 1.36, "difference_as_percent": 0.7}, "result": "Neither code has a settled deep level."}}, "DD-RSH-CAM": {"method": {"name": "DD-RSH-CAM supercell at one k-point, with the atoms relaxed from where r²SCAN left them after a search in PBEsol, and corrected for its size, with r²SCAN's changes of energy in a larger supercell of 96 atoms", "program": "Our DFT code, after the semilocal runs in VASP 6.6.1, with our own scripts for the search, the relaxations and the size correction", "known_error": "As it's run here, against 9 measured levels of interstitials (all in Si or Ge), this method was 0.23 eV off on average, or 20% of the gap (54% at worst), and mostly too high, where guessing mid-gap is 26% off. Any that it didn't find in the gap (2) count as at its edge. That missed our pass mark, since it lacked over a fifth of the levels. It gave no value for 1 more. The tests of the method as it's run here weren't blind: the calculation, and our rules for which values count, were refined after results on those cases had been seen, though nothing was fitted to them."}, "values": {"host_band_gap_eV": 2.37, "stable_charges": [1, 0], "transition_levels": [{"charges": "+1/0", "rests_on": "a hydrogen-like model with r²SCAN's band mass", "above_valence_band_eV": 2.33, "below_conduction_band_eV": 0.04, "kind": "shallow donor"}]}, "second_code": {"method": "For a random sample, VASP repeated this study in DD-RSH-CAM with its own PAW files, from the same structures of r²SCAN's, which it relaxed. It shares the host's gap, the step from the supercell's k-point to the valence-band top, the permittivity and r²SCAN's changes in a larger supercell. It tried only the spins that r²SCAN had, and made no search for a lower state."}}}, "agreement": "The functionals r²SCAN, HSE06 and DD-RSH-CAM agree that this defect can turn positive (a donor level), and that it is stable at a charge of +1 and 0. A level counts here however deep it is, and needn't dope the crystal. The one level that can be compared is (+1/0): r²SCAN, HSE06 and DD-RSH-CAM make it shallow by the same hydrogen-like model, and differ by under 1% of the gap. These results aren't independent: the hybrids start from r²SCAN's structures and spins, or from each other's, and try no other charge, and r²SCAN takes HSE06's band edges.", "formation_energy_from_the_elements_in_mid_gap": {"about": "The guest comes from its element at 0 K, and any atom that it replaces returns to its own, so no compound limits their chemical potentials. The Fermi level is in the middle of HSE06's gap, and each method has its own lowest charge there. The elements have r²SCAN's structures and magnetic orders in each method, but for weak moments and moves worth under 0.05 eV, and any change that r²SCAN found in a larger supercell is added in each. Unless it's noted otherwise, the r²SCAN and rev-vdW-DF2 values are VASP's, shifted by our DFT code's difference from it on single points in r²SCAN. The HSE06 value comes from the same code and supercells as its levels, with no dispersion forces. The rev-vdW-DF2 value comes from single points in VASP on r²SCAN's structures and spins, at each charge within 0.5 eV of the lowest in r²SCAN. HSE06's and rev-vdW-DF2's formation energies haven't been checked against measurements.", "r²SCAN": {"program": "VASP, shifted towards our DFT code", "charge": 1, "energy_eV": 1.2}, "HSE06": {"program": "our DFT code", "charge": 1, "energy_eV": 1.35, "by_charge_with_fermi_level_at_valence_band_top_eV": {"+1": 0.2}}, "rev-vdW-DF2": {"program": "VASP, shifted towards our DFT code", "charge": 1, "energy_eV": 1.35}, "agreement": {"on_the_sign": "they agree", "spread_eV": 0.15, "spread_as_percent_of_the_mean_size": 12}}, "explaining_quantities": {"about": "These are for the first supercell, and the charges that came out stable, except those whose energy is only an estimate. Each functional relaxes from the last one's structure, and stops once it's predicted to gain under 8 meV more (16 in r²SCAN, after its first step), so distances may be a few hundredths of an Å off its own minimum, or still the last one's. One k-point can split bonds that should be equal, by as much as 6% for a soft centre in a narrow gap, and so a splitting of that size doesn't show a real distortion. A guest's move off its site may be false too. Orbitals are Kohn–Sham ones at the supercell's one k-point, which misses the band edges, and count from that functional's own valence-band top with no correction for the cell's charge, so they aren't transition levels. The nearest atoms needn't all be bonded.", "host_band_edges_on_r²SCAN's_structure_with_the_mean_potentials_aligned": {"r²SCAN": {"valence_band_top_eV": 0.0, "conduction_band_bottom_eV": 1.89}, "HSE06": {"valence_band_top_eV": -0.26, "conduction_band_bottom_eV": 2.03}}, "host_static_permittivity_in_r²SCAN_principal_values": [10.9, 10.9, 10.9], "r²SCAN": {"moments_and_shares": "within VASP's atomic spheres", "by_charge": {"+1": {"nearest_atoms_Å": {"Ga": [2.54, 2.55, 2.55], "Al": [2.59], "P": [2.73, 2.73, 2.74, 2.76, 2.77, 2.78]}, "largest_move_of_a_host_atom_Å": 0.2, "the_cell's_moment_μB": 0, "highest_filled_orbital": {"eV": -0.67, "percent_on_the_guest": 0}, "lowest_empty_orbital": {"eV": 2.01, "percent_on_the_guest": 0}}}}, "HSE06": {"moments_and_shares": "Hirshfeld's and Voronoi's, in our DFT code", "by_charge": {"+1": {"nearest_atoms_Å": {"Ga": [2.56, 2.56, 2.56], "Al": [2.59], "P": [2.72, 2.72, 2.73, 2.75, 2.75, 2.76]}, "largest_move_of_a_host_atom_Å": 0.21, "the_cell's_moment_μB": 0, "highest_filled_orbital": {"eV": -0.71, "percent_on_the_guest": 0}, "lowest_empty_orbital": {"eV": 2.44, "percent_on_the_guest": 1}}}}, "DD-RSH-CAM": {"moments_and_shares": "Hirshfeld's and Voronoi's, in our DFT code", "by_charge": {"+1": {"nearest_atoms_Å": {"Ga": [2.56, 2.57, 2.57], "Al": [2.59], "P": [2.71, 2.72, 2.72, 2.74, 2.74, 2.75]}, "largest_move_of_a_host_atom_Å": 0.21, "the_cell's_moment_μB": 0, "highest_filled_orbital": {"eV": -0.69, "percent_on_the_guest": 0}, "lowest_empty_orbital": {"eV": 2.55, "percent_on_the_guest": 1}}}}}, "structure": {"host": {"relaxed_in": "r²SCAN", "relaxed_by": "our DFT code", "cell": {"a": 5.459}, "sites": [["Ga", "3c", 0, 0.5, 0.5], ["Al", "1a", 0, 0, 0], ["P", "4e", 0.25, 0.25, 0.25]], "starting_structure": "an ordered model of a disordered alloy, made by putting other elements into a structure from the Materials Project or the Crystallography Open Database and relaxing it with the learned potential PET-OMat"}, "defect_in_r²SCAN": {"supercell_vectors_Å": [[-5.459, -5.459, 5.459], [-5.459, 5.459, 5.459], [-5.459, 0.0, -10.919]], "the_16_nearest_atoms_from_the_guest_by_charge_Å": {"+1": [["Ga", 1.5, 1.45, 1.46], ["Ga", -1.47, 1.44, -1.51], ["Ga", -1.45, -1.51, 1.45], ["Al", 1.48, -1.5, -1.5], ["P", 0.02, 2.73, -0.03], ["P", 0.03, -0.04, 2.73], ["P", -2.74, -0.04, -0.04], ["P", 2.76, -0.05, -0.02], ["P", 0.01, -0.04, -2.77], ["P", 0.02, -2.78, -0.03], ["Ga", -1.33, 1.32, 4.08], ["Ga", -1.34, 4.09, 1.33], ["Ga", -4.1, 1.32, 1.31], ["Al", 1.37, 4.09, -1.38], ["Al", 1.4, -1.41, 4.08], ["Ga", 1.36, 1.32, -4.13]]}}}, "notes": {"on all the methods": ["Charges from +1 to −1 were calculated, in a supercell of 48 atoms whose images lie 9.5 Å apart. There, at one mean-value k-point, away from Γ, VASP relaxed 37 defect structures with PBEsol, and then, with r²SCAN, the best at each charge that the defect held. A relaxation stops, often at its first step in the second functional, once it is predicted to gain under 4 meV more in the first or 8 meV in the second (16 after its first step), and that gain is counted. One that runs out of steps may have up to 50 meV left. The size correction (after Kumagai and Oba) uses a static permittivity of 10.9. Of the structures in PBEsol, 24 began from random places, at a charge of +1. An earlier best structure at each such charge was also relaxed further in PBEsol, towards a tolerance of 0.2 meV. Where PBEsol left other forms near the best there, the lowest few were relaxed in r²SCAN too. That stage found no clearly lower state that is counted.", "Only its likeliest places and some random ones were calculated, so a lower one may have been missed.", "A guest that takes a host atom's site, and leaves that atom between the others, can count as this defect too, but the search often misses such forms. The values aren't compared with those of the two as separate defects, which may cost less.", "Only the nearest neighbours are listed, so longer bonds may be left out.", "Every value leaves out spin–orbit coupling, which in r²SCAN narrows the host's gap by 0.02 eV (1%).", "The host was relaxed with its symmetry kept. On a coarser k-mesh that both codes took, VASP's gap with the supercell's PAW files differs from our DFT code's in HSE06 by +0.000 eV (+0.0%), and in DD-RSH-CAM by +0.007 eV (+0.3%).", "DD-RSH-CAM's share of exact exchange comes from the electronic permittivity in r²SCAN, and wasn't made self-consistent. Fitted to the screening in the random-phase approximation on r²SCAN's bands, its inverse range is 1.25 Å⁻¹.", "The search can still miss a lower structure. In 91 settled defects of a random sample, twelve further random starting structures at each charge that they held lowered the least energy at some Fermi level by over 0.1 eV in 11, in r²SCAN's first supercell. The median of those falls was 0.4 eV (17% of the gap), and the largest 1.9 eV. Counting unstable charges too, 27 of 424 states fell by over 0.1 eV. This record's search had one more round than was tested there, and how often that still misses a structure wasn't measured.", "To scale any error here, 0.1 eV is 4.4% of this crystal's gap in HSE06. The tests and other runs of ours that the methods' notes cite mostly used earlier builds of the programs."], "on r²SCAN": ["Aligned by the mean electrostatic potential, HSE06's valence-band top lies 0.26 eV below r²SCAN's, and its conduction-band bottom 0.14 eV above r²SCAN's, whose gap is 1.89 eV with the supercell's settings. Unless it is said below, a deep level stays put while those edges move, so its depth changes by that edge's shift.", "With r²SCAN, VASP also relaxed the states that are stable or nearly so in a larger supercell, of 96 atoms whose images lie 13.4 Å apart, and corrected them likewise. That changed their energies by +0.01 eV at +1. The results include those changes, while the structures are the first cell's. Any other charge takes the change of the nearest one that was repeated. Counting from the valence-band top, the first cell alone gave (+1/0) shallow, about 0.04 eV from the conduction-band bottom by a hydrogen-like model.", "The level (+1/0) is shallow: no deeper state of its electron was found by a search that began in PBEsol, and a hydrogen-like model with a calculated band mass of 0.35 free-electron masses binds it by roughly 0.04 eV.", "At a charge of +1, it has 3 Ga at 2.55 Å, 1 Al at 2.59 Å and 6 P at 2.73 to 2.78 Å.", "These energies put the crystal 3 meV per atom above its competing phases of other formulas, which is within the functional's error, so it is taken as level with them, which narrows the chemical potentials' range or fixes them. From its element at 0 K, whatever else that would form, it costs 0.50 eV less.", "The chemical potentials rest on energies at 0 K in r²SCAN, by our DFT code, of the elements, the host and any competing phases, each relaxed within its symmetry and searched for lower magnetic states in small cells. Those phases were picked from lists of known and predicted crystals by earlier calculations and learned potentials' estimates, so one may have been missed. Unmeasured cells that seem to be only the host with a little of the guest weren't counted."], "on HSE06": ["Our DFT code then relaxed the perfect cell and two of the defect's structures in HSE06, on the same lattice. The perfect cell's atoms hardly moved. The valence-band top and the gap of 2.29 eV are HSE06's by our DFT code for the crystal's own cell, whose atoms were relaxed likewise, but on a k-mesh and with its symmetry kept. That hardly changed the gap.", "At each structure's end our DFT code searched for a lower electronic state, with the net spin free. The atoms were held in that search, so it can miss a state that is lower only once they have moved. For the states that count it found none more than 0.03 eV lower.", "With r²SCAN, VASP also relaxed the states that are stable or nearly so in a larger supercell, of 96 atoms whose images lie 13.4 Å apart, and corrected them likewise. That changed their energies by +0.01 eV at +1. HSE06 wasn't run in that cell, and its energies at those charges are given the same changes. Any other charge takes the change of the nearest one that was repeated.", "As the Fermi level rises through the gap, the defect's charge goes from +1 to 0. (+1/0) is shallow: no deeper state of its electron was found, and a hydrogen-like model with a calculated band mass of 0.35 free-electron masses binds it by roughly 0.04 eV. No negative state was found to be stable in the gap.", "Counting from the valence-band top, the study from r²SCAN's energies, in the same gap, has (+1/0) shallow, about 0.04 eV from the conduction-band bottom by a hydrogen-like model.", "At a charge of +1, it has 3 Ga at 2.56 Å, 1 Al at 2.59 Å and 6 P at 2.72 to 2.76 Å.", "In HSE06 some of the charge is in a band at a charge of 0, so that state is left out.", "The defect's own relaxation in HSE06 gained 0.00 eV at +1.", "These further numbers aren't settled. A state at a charge of 0 isn't counted, since some of the charge is in a band. If it is counted, then by HSE06's own states, at +1 and 0, (+1/0) lies 0.12 eV below the conduction-band bottom. The energy of so spread an electron depends on the cell. At its one k-point, the perfect crystal's lowest empty level lies 0.25 eV above the conduction-band bottom, and the electron gains up to 0.13 eV by exchange with itself.", "A shallow level's depth isn't the hybrid's own, since the model takes the mass and permittivity that the study in r²SCAN used."], "on DD-RSH-CAM": ["Our DFT code then relaxed the perfect cell and two of the defect's structures in DD-RSH-CAM, on the same lattice. The perfect cell's atoms moved by up to 0.01 Å, which gained 0.01 eV, and the defect's structures were given the same moves beforehand. The valence-band top and the gap of 2.38 eV are DD-RSH-CAM's by our DFT code for the crystal's own cell, whose atoms were relaxed likewise, but on a k-mesh and with its symmetry kept. That widened the gap by 0.01 eV. DD-RSH-CAM's share of exact exchange falls from 100% at short range to 11% at long range, which is the inverse of the crystal's electronic permittivity, and is half way between at 0.4 Å.", "At each structure's end our DFT code searched for a lower electronic state, with the net spin free. The atoms were held in that search, so it can miss a state that is lower only once they have moved. For the states that count it found none more than 0.03 eV lower.", "With r²SCAN, VASP also relaxed the states that are stable or nearly so in a larger supercell, of 96 atoms whose images lie 13.4 Å apart, and corrected them likewise. That changed their energies by +0.01 eV at +1. DD-RSH-CAM wasn't run in that cell, and its energies at those charges are given the same changes. Any other charge takes the change of the nearest one that was repeated.", "As the Fermi level rises through the gap, the defect's charge goes from +1 to 0. (+1/0) is shallow: no deeper state of its electron was found, and a hydrogen-like model with a calculated band mass of 0.35 free-electron masses binds it by roughly 0.04 eV. No negative state was found to be stable in the gap.", "Counting from the valence-band top, the study from r²SCAN's energies, in HSE06's gap of 2.3 eV, has (+1/0) shallow, about 0.04 eV from the conduction-band bottom by a hydrogen-like model.", "At a charge of +1, it has 3 Ga at 2.56 Å, 1 Al at 2.59 Å and 6 P at 2.71 to 2.75 Å.", "In DD-RSH-CAM some of the charge is in a band at a charge of 0, so that state is left out.", "The defect's own relaxation in DD-RSH-CAM gained 0.01 eV at +1.", "These further numbers aren't settled. A state at a charge of 0 isn't counted, since some of the charge is in a band. If it is counted, then by DD-RSH-CAM's own states, at +1 and 0, (+1/0) lies 0.18 eV below the conduction-band bottom. The energy of so spread an electron depends on the cell. At its one k-point, the perfect crystal's lowest empty level lies 0.27 eV above the conduction-band bottom, and the electron gains up to 0.21 eV by exchange with itself.", "A shallow level's depth isn't the hybrid's own, since the model takes the mass and permittivity that the study in r²SCAN used."]}, "run_times": ["HSE06 single point, with a search for lower states, in our DFT code (48 atoms): 96 s on 8 vCPUs (AMD EPYC).", "HSE06 relaxation, with a search for lower states, in our DFT code, 3 runs (48 to 49 atoms): 35 to 439 s each on 8 vCPUs (AMD EPYC, Intel Xeon).", "HSE06 band edges of the host in our DFT code (8 atoms): 6 s on 16 vCPUs (AMD EPYC).", "HSE06 relaxation of the host's own cell in our DFT code (8 atoms): 9 s on 8 vCPUs (AMD EPYC).", "HSE06 band edges of the host in our DFT code (8 atoms): 7 s on 8 vCPUs (AMD EPYC).", "DD-RSH-CAM single point, with a search for lower states, in our DFT code (48 atoms): 88 s on 8 vCPUs (AMD EPYC).", "DD-RSH-CAM relaxation, with a search for lower states, in our DFT code, 3 runs (48 to 49 atoms): 55 to 310 s each on 8 vCPUs (AMD EPYC, Intel Xeon).", "DD-RSH-CAM band edges of the host in our DFT code (8 atoms): 7 s on 16 vCPUs (AMD EPYC).", "DD-RSH-CAM relaxation of the host's own cell in our DFT code (8 atoms): 35 s on 8 vCPUs (Intel Xeon).", "DD-RSH-CAM band edges of the host in our DFT code (8 atoms): 15 s on 8 vCPUs (AMD EPYC).", "HSE06 single point of a reference in our DFT code (1 atoms): 14 s on 8 vCPUs (AMD EPYC).", "r²SCAN single point, with a search for lower states, in our DFT code, 2 runs (48 to 49 atoms): 23 to 35 s each on 8 vCPUs (AMD EPYC, Intel Xeon).", "r²SCAN single point of a reference in our DFT code (1 atoms): 6 s on 8 vCPUs (AMD EPYC)."]}